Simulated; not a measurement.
{"formula": "In2S3", "space_group": "Cc", "property": "large polarons", "method": {"name": "r²SCAN+rVV10, by Fröhlich's model and Feynman's solution of it, from the band masses, the Born charges and the vibrations at Γ, with the response to a field in r²SCAN", "program": "dft", "known_error": "In our tests on six simple semiconductors and halides, the electrons' coupling lay within 20% of the value that follows from measurements in five (listed by Devreese, arXiv:cond-mat/0004497) and was half of it in CuCl (whose measured phonon we took from memory), and holes, edges of d or f bands and compounds of Pb, Bi or Po weren't tested."}, "notes": ["Spin–orbit coupling is left out. Where an edge is made of the levels of In, other than s levels, it can change that carrier's mass severalfold, and the other values change with the mass.", "Masses are in electron masses, at the polar phonons' energy from each band edge, and α is the Fröhlich coupling. The model leaves out short-range forces, which can trap a carrier whatever its α.", "The remaining notes are on the crystal's structure and ground state.", "The gap in r²SCAN+rVV10 is typically 20 to 30% too narrow, by our tests."], "values": {"electron_frohlich_coupling": 0.823, "electron_polaron_binding_meV": 23, "electron_polaron_mass_m_e": 0.25, "hole_frohlich_coupling": 1.78, "hole_polaron_binding_meV": 52, "hole_polaron_mass_m_e": 1.5, "mean_longitudinal_polar_phonon_meV": 28}, "structure": {"cell": {"a": 6.851, "b": 11.776, "c": 6.816, "beta": 109.52}, "sites": [["In", "4a", 0, 0.083, 0], ["In", "4a", 0.0281, 0.2594, 0.5038], ["S", "4a", 0.1298, 0.4236, 0.354], ["S", "4a", 0.1426, 0.2602, 0.8926], ["S", "4a", 0.167, 0.0824, 0.3885]], "relaxed_in": "r²SCAN+rVV10", "starting_structure": "a calculated one from the Alexandria database"}, "ground_state": {"method": "r²SCAN+rVV10", "program": "dft", "energy_above_hull_meV_per_atom": 67, "magnetic_order": "none"}, "notes_on_the_results": {"notes": ["ε∞ is 5.62 and ε₀ is 9.97, and 1/ε∞ − 1/ε₀, as a mean over directions, is 0.0769. The longitudinal polar modes that screen most lie between 11 and 46 meV. One mean stands for them only roughly.", "Electrons, at Γ: the conductivity mass is 0.22, and α uses ⟨√m⟩² = 0.22. Summed over the polar modes, α is 0.82, and with a mean phonon of 28 meV the length √(ħ/2mω) is 25.2 Å. The polaron is bound by 23.2 meV, and its mass is 0.25.", "Holes, at Γ: the conductivity mass is 0.84, and α uses ⟨√m⟩² = 1.1. Summed over the polar modes, α is 1.78, and with a mean phonon of 29 meV the length √(ħ/2mω) is 10.9 Å. The polaron is bound by 52.4 meV, and its mass is 1.5. With the band's anisotropy, the coupling adds to the polaron's mass, to first order, as α = 2.95 would in a round band. By direction and band, the masses run from about 0.24 to 4.7 or more, so one mass stands for them only roughly. The band is no ellipsoid, and by a rough estimate its warping could change the polaron's mass by a tenth to a fifth.", "Each band within 0.12 eV of an edge is calculated out to 0.4 Å⁻¹ from it, and interpolated smoothly between the calculated directions. The conductivity mass is from the carriers' mean squared speed in those bands, by Boltzmann's weights. Their kT is set to two fifths of the phonons' energy, so that a parabolic band's current would be carried at that energy.", "For the coupling and the range of masses, a band is taken as a parabola in each direction, which understates α and the polaron's mass where it flattens further out. Where it doesn't reach the phonons' energy, the parabola is fitted where it comes nearest to that, and is rough. In the coupling, a split-off band counts by its Boltzmann factor at 300 K, or is left out if it's over 0.04 eV away and flat in some direction. A polaron's mass is the conductivity mass times the factor that Feynman's whole solution gives for the ellipsoid that best fits its band.", "The remaining notes are on the crystal's structure and ground state.", "The crystal lies 67 meV per atom above another structure of this formula, a measured one (COD 4000813) in space group I4_1/amd."]}, "run_times": {"this_property": ["r²SCAN+rVV10 finite-difference Γ-point phonons with their ground state (10 atoms, 63 k-points): 99 s on 16 vCPUs (Intel Xeon).", "r²SCAN DFPT permittivity and Born charges with their ground state (10 atoms, 63 k-points, further k-points of its own for the field's response): 33 s on 16 vCPUs (AMD EPYC).", "r²SCAN+rVV10 single point with band energies (10 atoms, 32 k-points, bands at 105 k-points): 13 s on 16 vCPUs (Intel Xeon).", "r²SCAN+rVV10 single point with band energies (10 atoms, 32 k-points, bands at 169 k-points): 48 s on 4 vCPUs (Intel Xeon).", "Together these used 42 vCPU-minutes."]}}